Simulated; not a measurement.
{"what": "One Ar atom of 25 eV hits bare Cu(110), along the normal, as an ion from a plasma would", "aimed_at": "a point 0.1 Å from the highest Cu atom", "series": "Other records change one of the energy, the projectile, the angle, the aim and the surface.", "method": "Born–Oppenheimer dynamics on r²SCAN forces from plane-wave PAW DFT in VASP, at a cutoff of 400 eV, with the PAW files Cu and Ar_GW, the Γ point, Gaussian smearing of 0.2 eV and no dipole correction. Our script moved the atoms by velocity Verlet, with a varying time step. The slab was relaxed in r²SCAN, to forces of 0.04 eV/Å, and starts at rest, with no thermal or zero-point motion. The Ar arrives as a neutral atom with 25 eV far from the surface, and stands for an ion that has been neutralised on its way in. The atoms at the slab's back are on weak springs, with friction and a mass of at least 16 daltons, so that they take up the shock as a deep solid would. Atoms over 5.6 Å to the side of the first contact have a weaker friction, which takes up what would have spread sideways, unless the projectile has touched them or they're off their sites. Spin-polarised states are tried as atoms come loose, but only for H and for those with two or more unpaired electrons when free, and not always for fast ones, which can be taken out from 1 Å beyond a bond's length. If a trial's state is lower, and the atom or group that gains the moment is loose, that gets the difference back as motion, having been pulled back by too high a state. Otherwise the difference is lost. Whatever comes clear of the slab is taken out of the cell, and its energy is corrected for the rest of its way by calculating it and the slab apart. The run ends 60 fs after the last atom had 1 eV or was on its way out, or at a limit of time or steps. It goes on for up to 510 fs after the hardest collision while a halogen, or a projectile heavier than He, is driven in and most of the energy is potential, since it may then rebound. If a bond has changed, an atom other than H is over 2 Å from its place, or the slab has gained or lost an atom, it's then relaxed with its back held, which is a sudden quench.", "surface": "The slab was cut from the bulk crystal, with 8 atomic layers. The lowest 3 are held at the bulk's places. For this impact it was repeated sideways, to 2.75 times the area. The cell is Cu₁₇₆, over 197 Å², and 8.7 Å thick. Here only 44 atoms count as its back, and the rest are free.", "known_errors": "This is one trajectory, and no yield or mean. The first collision changes smoothly with the aim and the energy, but what leaves and what damage stays can change wholly with a shift of a few tenths of an Å, as a real surface's vibrations would bring. The surface is undamaged, where one under a plasma is soon disordered. The electrons stay in their ground state, so an ion's neutralisation energy and any heating of the electrons are left out. The usual cells' sizes and frictions were tested with the learned potential NEP89 and a ZBL repulsion, on 780 impacts of Ar at 25 to 75 eV on 13 surfaces, against cells of about 800 to 1,500 atoms, which for the amorphous ones were wider but no deeper. The projectile's fate was the same in 97%, and the energy that it kept differed by a mean 0.4% of the impact's. Where either cell lost an atom off its top, both lost as many in about 70%. The counts of broken bonds differed by 28% of their mean. In r²SCAN this method passed our check against measured scattering and trapping of noble gases on Pt and W, which doesn't test damage or sputtering. For Xe of 4 to 14 eV on Pt(111), the 89 of 96 trajectories that left at the measured angles lost a mean 47% of their energy, against 53% measured at 800 K (Rettner, Barker and Bethune, Phys. Rev. Lett. 67, 2183 (1991), read off a later replot). Their mean error was 11% of the loss, and 34% of its larger changes, of which 94% had the right sign. That met the mark that we had set beforehand. Of He atoms of 8, 15 and 25 eV on W(100), in a narrower cell of 64 atoms with the c(2×2) reconstruction, 0 of 32, 4 of 32, 9 of 32 weren't reflected, which a thin slab and a short run overstate, against 1%, 6%, 20% measured (van Gorkum and Kornelsen, Radiat. Eff. 52, 25 (1980)). That met the mark that we had set beforehand.", "depths": "Depths count down from the host's top, which is the highest atom of its own elements in the slab at rest, outside any loose molecule, and are negative above that. Bonds are judged by distance.", "first_atoms_near_the_line_of_flight_in_r²SCAN": [{"atom": "Cu", "depth_Å": 0.0, "off_the_line_by_Å": 0.1, "bonded_to": "7 Cu", "its_shortest_bond_Å": 2.46, "Bader_charge_e": 0.0}, {"atom": "Cu", "depth_Å": 2.47, "off_the_line_by_Å": 0.1, "bonded_to": "12 Cu", "its_shortest_bond_Å": 2.47, "Bader_charge_e": 0.02}, {"atom": "Cu", "depth_Å": 4.97, "off_the_line_by_Å": 0.1, "bonded_to": "12 Cu", "its_shortest_bond_Å": 2.5, "Bader_charge_e": -0.01}, {"atom": "Cu", "depth_Å": 7.49, "off_the_line_by_Å": 0.1, "bonded_to": "11 Cu", "its_shortest_bond_Å": 2.52, "Bader_charge_e": -0.02}], "outcome_in_r²SCAN": "The Ar is reflected, and keeps 2.65 eV (10.6% of its energy). Nothing else leaves within 185 fs. The impact reaches the slab's back, so the slab wasn't relaxed.", "the_hardest_collision": {"about": "The step with the greatest force on the projectile, before anything had left. Its potential energy counts from the slab at rest and the projectile far away, and is a single point in each method on r²SCAN's structures. ", "fs": 26.9, "depth_Å": -1.29, "nearest_atom": "Cu", "distance_Å": 1.38, "r²SCAN_force_eV_per_Å": 70.5, "the_projectile's_kinetic_energy_eV": 5.62, "potential_energy_eV": {"r²SCAN": 15.76, "r²SCAN+rVV10": 15.59, "PBEsol": 15.18, "RPBE": 16.63}, "the_methods'_spread": "1.45 eV, which is 6% of the impact's energy"}, "starting_structure": {"about": "36 atoms at and beneath the first contact, relaxed in r²SCAN. All places are in Cartesian Å, with x and y from the aim, and z from the host's top. The line of flight crosses x = y = 0 at z = 0.00.", "cell": [[10.07, 10.681, 0.0], [-5.035, 14.241, 0.0], [0.0, 0.0, 22.7]], "atoms": ["Cu -0.09 -0.03 0.00", "Cu 2.42 -0.02 0.00", "Cu -2.61 -0.04 0.00", "Cu -0.10 3.54 0.00", "Cu -0.09 -3.60 0.00", "Cu 2.42 3.53 0.00", "Cu 2.42 -3.58 0.00", "Cu -2.61 3.52 0.00", "Cu -2.61 -3.60 0.00", "Cu 4.94 -0.04 0.00", "Cu -5.12 -0.03 0.00", "Cu 1.16 1.75 -1.15", "Cu -1.35 1.74 -1.15", "Cu -1.35 -1.82 -1.15", "Cu 3.68 1.74 -1.15", "Cu 3.68 -1.81 -1.15", "Cu -3.87 1.75 -1.15", "Cu -3.87 -1.81 -1.15", "Cu 1.16 -1.81 -1.15", "Cu -0.10 -0.03 -2.47", "Cu 2.43 -0.03 -2.47", "Cu -2.62 -0.04 -2.47", "Cu -0.09 3.53 -2.47", "Cu -0.10 -3.60 -2.47", "Cu 2.43 3.53 -2.47", "Cu 2.42 -3.59 -2.47", "Cu -2.61 3.52 -2.47", "Cu -2.62 -3.59 -2.47", "Cu 4.94 -0.03 -2.47", "Cu 1.16 1.75 -3.71", "Cu 1.16 -1.81 -3.71", "Cu -1.35 1.75 -3.71", "Cu -1.35 -1.82 -3.71", "Cu 3.68 1.74 -3.71", "Cu 2.42 -0.03 -4.97", "Cu -0.09 -0.03 -4.97"]}, "run_times": ["r²SCAN relaxation in VASP (176 atoms): 3,577 s on 32 vCPUs (AMD EPYC).", "single points of a free atom or molecule in VASP, in several spin states (r²SCAN) (1 atoms): 32 s on 16 vCPUs (AMD EPYC).", "a leg of a r²SCAN trajectory in VASP, 2 runs (177 atoms): 3,906 to 12,260 s each on 32 vCPUs (AMD EPYC).", "single points in VASP (r²SCAN, r²SCAN+rVV10, PBEsol, RPBE), 2 runs (176 to 177 atoms): 1,507 to 1,887 s each on 32 vCPUs (AMD EPYC).", "single points of a free atom or molecule in VASP, in several spin states (r²SCAN, r²SCAN+rVV10, PBEsol, RPBE) (1 atoms): 54 s on 16 vCPUs (AMD EPYC).", "r²SCAN single point in VASP, with Bader's charges by critic2 (176 atoms): 1,068 s on 32 vCPUs (AMD EPYC)."]}